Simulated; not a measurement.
{"formula": "Cr3(P2O7)2", "space_group": "P-1", "property": "effective masses", "method": {"name": "r²SCAN+U without spin–orbit coupling or phonons, as the bare bands' conductivity masses, averaged over each edge's carriers at 300 K", "program": "The DFT code and BoltzTraP2 26.3.1"}, "notes": ["A carrier's mass is the harmonic mean over directions.", "The distance to the next band is the least at one k-point, among the states within 0.1 eV of the edge.", "The moments are held in their order, which a real crystal may have lost at 300 K. Another order, even of nearly the same energy, can halve or double a heavy mass.", "Values are capped at 50 mₑ. A heavier mass is only rough, and the interpolation's noise can make it far too light.", "These masses can depend strongly on the U, and with the same U two codes differed by a quarter in one of our tests. Real carriers in such a crystal may hop as small polarons, which are left out.", "The remaining notes are on the crystal's structure and ground state.", "A crystal with this formula and space group has been made, but this one began from another, predicted structure, and needn't have the same arrangement of atoms.", "In our tests on oxides, the gap in r²SCAN with a U missed measured ones by 0.5 eV on average, and was about as often too wide as too narrow.", "r²SCAN+U can choose the wrong magnetic order, or give one to a crystal that really has none."], "caution": "Some of these results are doubtful; see the notes after them.", "structure": {"cell": {"a": 5.317, "b": 6.916, "c": 7.201, "alpha": 79.07, "beta": 79.9, "gamma": 71.39}, "sites": [["Cr", "1a", 0, 0, 0], ["Cr", "2i", 0.1901, 0.5138, 0.31], ["P", "2i", 0.2243, 0.7318, 0.6595], ["P", "2i", 0.3283, 0.3459, 0.9131], ["O", "2i", 0.0848, 0.9381, 0.7198], ["O", "2i", 0.0594, 0.6506, 0.5469], ["O", "2i", 0.2269, 0.5871, 0.8606], ["O", "2i", 0.1284, 0.2657, 0.8424], ["O", "2i", 0.3079, 0.3138, 0.1276], ["O", "2i", 0.3827, 0.7191, 0.1807], ["O", "2i", 0.5106, 0.681, 0.564]], "relaxed_in": "r²SCAN+U (U = 1 eV on Cr)", "starting_structure": "a calculated one from the Materials Project"}, "values": {"electron_mass_mₑ": 5.3, "electron_masses_by_direction_mₑ": {"at 17° from a": 3.3, "at 16° from the normal to the ab plane": 5.1, "at 13° from the normal to the ac plane": 14}, "electron_density_of_states_mass_mₑ": 6.2, "effective_density_of_conduction_states_at_300_K_per_cm3": 3.9e+20, "distance_to_the_next_conduction_band_of_its_spin_eV": 0.01, "hole_mass_mₑ": "over 50", "hole_masses_by_direction_mₑ": {"at 4° from b": 22, "at 18° from the normal to the bc plane": "over 50", "at 10° from the normal to the ab plane": "over 50"}, "hole_density_of_states_mass_mₑ": 16, "effective_density_of_valence_states_at_300_K_per_cm3": 1.6e+21, "distance_to_the_next_valence_band_of_its_spin_eV": 0.53}, "ground_state": {"method": "r²SCAN+U", "program": "dft", "energy_above_hull_meV_per_atom": 95, "magnetic_order": "antiferromagnetic"}, "notes_on_the_results": {"notes": ["Holes: 21.6 mₑ at 4° from b, 140 at 18° from the normal to the bc plane and 260 at 10° from the normal to the ab plane, with a harmonic mean of 53. Their density-of-states mass, with all bands and valleys, is 15.8 mₑ. At the edge's own wavevector, the next band of its spin lies 0.59 eV lower. Among the states within 0.1 eV of the edge, that vertical distance falls to about 0.53 eV.", "The gap of these bands, 1.56 eV, is well under HSE06's, 3.02, but HSE06 can overstate the gaps of such compounds, so either may be the nearer.", "The magnetic cell is twice as large as the crystal's primitive cell. That folds the bands, so the next band can be the same one, brought from another wavevector.", "The remaining notes are on the crystal's structure and ground state.", "The crystal's relaxation moved far from the starting structure.", "Another structure of this formula, one from the Materials Project in space group P-1 too but with its atoms arranged differently, lies 89 meV per atom below the crystal."], "on_the_method": {"known_error": "We have no test on magnets or on bands as narrow as its electrons' and holes', whose masses depend strongly on the functional and the U, and whose real carriers often hop as small polarons."}}, "run_times": {"this_property": ["r²SCAN+U single point with band energies, 6 runs (42 atoms, 96 k-points, spin-polarised): from 34 s (bands at 1 k-point) to 4.6 min (bands at 320 k-points) on 16 vCPUs (Intel Xeon), summing to 14 min.", "BoltzTraP2, band interpolation and Boltzmann transport (42 atoms, 8 bands, 321 irreducible k-points): 5 s on 4 vCPUs (AMD EPYC).", "Together these used 3.6 vCPU-hours."]}}